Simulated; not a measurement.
{"film": "amorphous Ga₂O₃", "guest": "Cu", "method": "Plane-wave PAW DFT in our DFT code, at Γ, in fixed periodic cells with one added atom of the guest. Many starts were proposed by a learned potential, and r²SCAN found every structure here, with a cutoff of 330 eV, coarse grids and a held total spin. Energies are single points at those structures, with a free spin and the program's search for lower electronic states, in r²SCAN, r²SCAN+rVV10 and PBEsol at 570 eV, and in HSE06 and DD-PBE0 at 510 eV. (The cutoffs are smooth, and the program's warnings quote their upper ends, 10% higher.) Another method may prefer another site, spin or path than r²SCAN's. DD-PBE0 is PBE0 with 1/ε∞ of exact exchange, here 0.29. A full shell with a wide gap was tested for a magnetic state only in r²SCAN. There is no spin–orbit coupling, and no thermal or zero-point term. A cell's highest filled and lowest empty Kohn–Sham levels are given where they lie at the guest, shifted for its images, which can put them outside the gap.", "cells": "The film is modelled by 6 periodic cells, with no surface, which were chosen from 8 for a low energy and a wide gap. First the learned potential PET-MAD-S 1.6 quenched them from the melt at a median rate of about 50 K/ps, with springs to keep hot anions from pairing. r²SCAN, in an earlier build of our DFT code, then aged each by keeping whichever of over 100 local disturbances lowered it, and r²SCAN+rVV10 relaxed it to zero stress. This record uses 2 of them.", "check_against_measurements": "We found no measured energy of solution or charge level to check these against. Ten ions' bonds in silica, two silicate glasses and As₂Se₃ were a mean of 3.7% from those in X-ray absorption, and mostly too long, which missed our mark of 3%. The measured ions have compensating charges nearby, which these lack, and six are in a glass of another composition.", "known_errors": "Cells scatter by a median 0.14 eV, and in 10 trials another seed's first search moved the stablest energy by a mean of 0.15 eV (each about 6% of a typical one), and at worst by 0.65 eV. In cells four times as large, 9 energies at charge +1 moved by a mean of 0.02 eV (about 1%), 16 at +2 by 0.10 eV (2%), and 10 at higher charges by 0.25 eV (5%), and at worst by 0.53 eV. About a tenth of charged sites have a potential that is centred away from the guest, and can be further off. VASP's r²SCAN, at the same structures, differed from 21 energies of solution by a mean of 0.04 eV (1.5%). A search twice as hard found a site over 0.1 eV lower for 16 of 81 charges, and ended that much higher for 3. Real films have rarer and deeper sites, and other defects, than a few small cells do, and their density may differ.", "film_alone": {"atoms_in_a_cell": {"Ga": 42, "O": 63}, "density_g_per_cm3": 5.33, "r²SCAN_permittivity_at_Γ_as_a_median_of_three_cells": {"static": 11.27, "optical": 3.47}, "gap_at_Γ_eV": {"r²SCAN": 2.6, "r²SCAN+rVV10": 2.55, "PBEsol": 1.95, "HSE06": 3.78, "DD-PBE0": 4.93}}, "definitions": "An energy of solution is that of moving one atom from its own crystal (fcc Cu, relaxed in each semilocal method on a dense mesh), or from the vacuum, to the lowest site found in a cell. Any electrons go to or from the middle of that method's gap. A real contact sets another Fermi level, and each eV higher adds the charge × 1 eV, so a negative energy needn't mean that the metal dissolves. A charge is the whole cell's, and needn't be the guest's oxidation state. Its images are corrected by Kumagai and Oba's scheme. Charges from −1 to +2 were tried. A learned potential relaxed over 100 starts in a cell, in its voids and its bonds, and at each charge r²SCAN relaxed the lowest few and some others. In cell 1 r²SCAN also started from low sites found there for Fe, Ru and Rh. In cell 2 r²SCAN also started from low sites found there for Mn and Rh. The guest replaces no atom, so a slow reaction with the film could end lower. A charge has values only if r²SCAN leaves no loose electron, hole or spin in the film in at least half of the cells, though the film's own bonds may take up or give a pair of electrons. A level under 0 or over the gap lies in a band. Two of the film's atoms count as bonded up to 0.33 Å over their covalent radii's sum, unless both are Si, Ge, B or P and they share two or more N, O or C neighbours. A bond is listed as broken or made only if their distance also changes by over 0.5 Å, and a metal's contacts with metals, Si or Ge aren't listed.", "stablest_charge_at_mid-gap": {"r²SCAN": "+2", "r²SCAN+rVV10": "+2", "PBEsol": "+2", "HSE06": "+2", "DD-PBE0": "+2"}, "its_mean_energy_of_solution_eV": {"from_its_crystal": {"r²SCAN+rVV10": -0.95, "PBEsol": -0.53}, "from_the_free_atom": {"r²SCAN": -4.71, "r²SCAN+rVV10": -5.08, "PBEsol": -4.6, "HSE06": -4.52, "DD-PBE0": -4.75}}, "references'_moments_μB": {"the_free_atom": 1.0}, "mean_charge_levels_over_the_valence_edge_eV": {"r²SCAN": {"+2/+1": 1.69}, "r²SCAN+rVV10": {"+2/+1": 1.68}, "PBEsol": {"+2/+1": 1.16}, "HSE06": {"+2/+1": 2.63}, "DD-PBE0": {"+2/+1": 3.34}}, "methods_agree_on": {"the_stablest_charge": true, "the_sign_from_its_crystal": true, "the_sign_from_the_free_atom": true}, "by_charge": {"+1": {"mean_from_its_crystal_eV": {"r²SCAN": -0.42, "r²SCAN+rVV10": -0.54, "PBEsol": -0.34}, "mean_from_the_free_atom_eV": {"r²SCAN": -4.32, "r²SCAN+rVV10": -4.67, "PBEsol": -4.41, "HSE06": -3.79, "DD-PBE0": -3.88}, "r²SCAN_lowest_sites": {"cell 1": {"from_its_crystal_eV": -0.7, "charge_correction_in_that_eV": 0.1, "film's_bonds_changed": {"broken": {"Ga–O": 2}, "made": {"Ga–O": 2}}, "neighbours_Å": "O 1.81, O 1.83", "guest's_Bader_charge_e": 0.69, "cell's_moment_μB": 0, "highest_filled_level": {"over_the_film's_valence_edge_eV": 0.84, "share_on_the_guest": 0.72}, "atoms_within_3.6_Å_of_the_guest_xyz": "O 1.19 0.18 1.35; O -0.97 -0.24 -1.53; Ga 0.71 -0.83 -2.38; O -0.42 2.53 -1.06; Ga 0.87 -1.42 2.41; Ga 0.47 1.46 2.50; O -0.92 -2.05 2.01; O -1.39 1.04 2.55; Ga -1.28 1.62 -2.52; O 0.54 1.10 -3.05; O 2.57 -1.15 -1.71; Ga -2.57 -0.93 -2.15; O 1.94 -2.57 1.33; O 0.72 -2.75 -2.09; Ga 1.26 2.67 -2.06"}, "cell 2": {"from_its_crystal_eV": -0.14, "charge_correction_in_that_eV": 0.07, "film's_bonds_changed": {"broken": {"Ga–O": 13}, "made": {"Ga–O": 12}}, "neighbours_Å": "O 1.99, O 2.04, O 2.05, O 2.17, Ga 2.48", "guest's_Bader_charge_e": 0.76, "cell's_moment_μB": 0, "highest_filled_level": {"over_the_film's_valence_edge_eV": 1.5, "share_on_the_guest": 0.75}, "atoms_within_3.6_Å_of_the_guest_xyz": "O -1.77 -0.89 0.20; O -0.22 0.61 -1.94; O 0.46 0.07 2.00; O 1.48 -1.58 -0.07; Ga 1.04 2.03 -0.97; O -0.77 2.50 -0.41; Ga 1.52 -1.47 1.92; Ga -1.89 1.53 -1.69; Ga 2.89 -0.41 -0.56; Ga 1.84 1.46 2.12; Ga -2.41 -1.59 -1.37; O 2.96 -0.09 1.47; O 2.72 1.24 -1.40; Ga -2.77 -0.67 1.68; O 1.90 2.65 0.69; O 0.47 -3.09 1.72"}}}, "+2": {"mean_from_its_crystal_eV": {"r²SCAN+rVV10": -0.95, "PBEsol": -0.53}, "mean_from_the_free_atom_eV": {"r²SCAN": -4.71, "r²SCAN+rVV10": -5.08, "PBEsol": -4.6, "HSE06": -4.52, "DD-PBE0": -4.75}, "r²SCAN_lowest_sites": {"cell 1": {"from_its_crystal_eV": -1.01, "charge_correction_in_that_eV": 0.46, "film's_bonds_changed": {"broken": {"Ga–O": 6}, "made": {"Ga–O": 3}}, "neighbours_Å": "O 1.88, O 1.90, O 1.95, O 2.03", "guest's_Bader_charge_e": 1.18, "cell's_moment_μB": 1.0, "guest's_Hirshfeld_moment_μB": 0.65, "highest_filled_level": {"over_the_film's_valence_edge_eV": 0.55, "share_on_the_guest": 0.38}, "atoms_within_3.6_Å_of_the_guest_xyz": "O 0.53 -1.34 -1.22; O -0.88 1.23 1.15; O 0.26 -1.32 1.41; O -0.47 1.38 -1.42; Ga 0.63 -2.76 0.18; O -2.63 -0.80 -0.80; Ga -0.91 2.72 -0.19; Ga -2.16 0.69 -1.77; Ga -1.03 -1.25 2.70; Ga 1.69 -0.90 -2.52; Ga -2.84 0.97 1.33; O -1.16 -3.30 -0.24; O -2.90 1.93 -0.44; O -2.76 -0.74 2.08"}, "cell 2": {"charge_correction_in_that_eV": 0.34, "film's_bonds_changed": {"broken": {"Ga–O": 17}, "made": {"Ga–O": 12}}, "neighbours_Å": "O 1.82, O 1.85, O 1.94, O 1.95", "guest's_Bader_charge_e": 1.11, "cell's_moment_μB": 1.0, "guest's_Hirshfeld_moment_μB": 0.61, "highest_filled_level": {"over_the_film's_valence_edge_eV": 0.69, "share_on_the_guest": 0.38}, "atoms_within_3.6_Å_of_the_guest_xyz": "O -0.24 -0.42 1.75; O 0.37 0.99 -1.53; O 1.88 -0.04 0.46; O -1.87 0.26 -0.49; Ga -0.46 2.43 -0.74; Ga 1.65 -0.79 2.17; Ga 2.66 -0.53 -1.09; Ga -2.31 -0.92 -1.78; Ga -2.75 1.11 0.94; O 0.91 3.01 0.57; Ga -1.54 -1.53 2.40; Ga 0.38 0.16 -3.22; O -2.00 2.77 0.22; O -1.07 -1.06 -3.14; O 2.06 -0.54 -2.79; O -3.04 -0.70 1.66"}}}}, "charges_with_no_value": {"−1": "In r²SCAN an electron lies in the film, away from the guest, in most or all of the cells.", "0": "In r²SCAN an electron lies in the film, away from the guest, in most or all of the cells."}, "doubts": ["Some of these results are doubtful; see the notes after them."], "notes_on_the_results": {"doubts": ["At charge +1 in cell 2, the film ends 0.66 eV lower in r²SCAN once the guest is taken out again, and that gain isn't counted.", "At charge +2 in cell 2, the film ends 0.73 eV lower in r²SCAN once the guest is taken out again, and that gain isn't counted."]}, "run_times": ["the guest's starting places, by geometry alone, 2 runs: 6 to 8 s each on 4 vCPUs (AMD EPYC).", "relaxations with a learned potential, and not DFT, 16 runs (106 atoms): 3 to 13 s each on one shared H100.", "relaxations at each charge, in r²SCAN at the searches' cutoff, in our DFT code, 2 runs (106 atoms): 49 to 62 s each on one H200.", "relaxations at each charge, in r²SCAN at the searches' cutoff, in our DFT code, 5 runs (106 atoms): 115 to 302 s each on 4 vCPUs (AMD EPYC).", "single points in r²SCAN, then r²SCAN+rVV10, then PBEsol, with the search for lower states, in our DFT code, 6 runs (105 to 106 atoms): 54 to 651 s each on 8 vCPUs (AMD EPYC, AMD EPYC 9755, Intel Xeon).", "single points in HSE06, then DD-PBE0, with the search for lower states, in our DFT code, 5 runs (105 to 106 atoms): 13 to 34 s each on one H200.", "relaxations of the film with the guest taken out, in r²SCAN at the searches' cutoff, in our DFT code, 4 runs (105 atoms): 60 to 136 s each on 4 vCPUs (AMD EPYC, AMD EPYC 9755).", "single points in r²SCAN, with the search for lower states, in our DFT code, 4 runs (105 atoms): 51 to 100 s each on 8 vCPUs (AMD EPYC, AMD EPYC 9755).", "single points in HSE06, then DD-PBE0, with the search for lower states, in our DFT code (106 atoms): 37 s on one H100.", "the free atom in r²SCAN, in our DFT code (1 atoms): 21 s on 8 vCPUs (AMD EPYC).", "the free atom in r²SCAN+rVV10, in our DFT code (1 atoms): 31 s on 8 vCPUs (AMD EPYC).", "the free atom in PBEsol, in our DFT code (1 atoms): 10 s on 8 vCPUs (AMD EPYC).", "the free atom in HSE06, in our DFT code (1 atoms): 35 s on 8 vCPUs (AMD EPYC).", "the free atom in DD-PBE0, in our DFT code (1 atoms): 49 s on 8 vCPUs (AMD EPYC).", "the guest's own crystal, relaxed in r²SCAN, in our DFT code (1 atoms): 8 s on 8 vCPUs (AMD EPYC).", "the guest's own crystal, relaxed in r²SCAN+rVV10, in our DFT code (1 atoms): 10 s on 8 vCPUs (AMD EPYC).", "the guest's own crystal, relaxed in PBEsol, in our DFT code (1 atoms): 7 s on 8 vCPUs (AMD EPYC)."]}